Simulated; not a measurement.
{"formula": "RbCO2F", "space_group": "P2_1/m", "property": "Bader charges", "method": {"name": "r²SCAN, with Bader's analysis of the density", "program": "our DFT code", "known_error": "In our tests on over 100 crystals, our DFT code's and VASP's mean charges of an element differed by 0.01 e in the median, and by about 0.3 e at most, in perchlorates, where our DFT code's match a calculation with all the electrons."}, "notes": ["A Bader charge is not an oxidation state: in a salt it's usually smaller, and in an alloy it also counts how the atoms share the space.", "Our own script averages the atoms' charges, and gives any maximum of the density on a bond between two like atoms of a non-metal or metalloid to those atoms.", "The remaining notes are on the crystal's structure and ground state.", "The gap in r²SCAN is typically 20 to 30% too narrow, by our tests."], "structure": {"cell": {"a": 4.685, "b": 5.721, "c": 7.102, "beta": 107.21}, "sites": [["Rb", "2e", 0.0917, 0.25, 0.2752], ["C", "2e", 0.4809, 0.25, 0.7356], ["O", "4f", 0.385, 0.052, 0.6967], ["F", "2e", 0.7972, 0.25, 0.8559]], "relaxed_in": "r²SCAN", "starting_structure": "a calculated one, made by putting other elements into a structure from the Materials Project or the Crystallography Open Database and relaxing it with the learned potential PET-OMat"}, "values": {"mean_charges_e": {"Rb": 0.92, "C": 2.35, "O": -1.3, "F": -0.67}, "mean_basin_volumes_Å3": {"Rb": 26.4, "C": 3.7, "O": 19.0, "F": 16.9}}, "ground_state": {"method": "r²SCAN", "program": "our DFT code", "energy_above_hull_meV_per_atom": 14, "magnetic_order": "none"}, "notes_on_the_results": {"notes": ["The basins leave out 7% of the cell, where the density is under 0.001 electrons per bohr³."]}, "run_times": {"this_property": ["Our DFT code, r²SCAN single point with Bader charges (10 atoms, 200 k-points): 27 s on 4 vCPUs (Intel Xeon)."]}}